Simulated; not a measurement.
{"formula": "GaAlS3", "space_group": "Cmc2_1", "property": "dielectric response", "method": {"name": "r²SCAN perturbation theory for the field, and r²SCAN+rVV10 finite displacements for the vibrations, at 0 K", "program": "dft", "known_error": "In our tests against measurements, in r²SCAN, electronic permittivities of main-group and closed-shell compounds were typically 4% too high (65 crystals), and static ones under 20 were 4% off (85, mostly measured at room temperature)."}, "notes": ["The indices and the reflectance, at normal incidence, hold well below the gap and above the vibrations, and the polarisability is by Clausius and Mossotti's relation. A single permittivity is a mean over directions, and the single index and the reflectance follow from the mean electronic permittivity. The principal indices are listed lowest first, and the birefringence is their spread.", "Tensors have x along a and y in the plane of a and b, and a Born tensor is that of the atom at its site's listed position, with a row for each direction of the field. An element's sites are numbered in the structure's order.", "The listed frequencies are harmonic, at Γ and transverse, with each degenerate set given once. Stability away from Γ wasn't calculated.", "The static permittivity is for a cell that keeps its shape, so it leaves out any part from a piezoelectric strain.", "The remaining notes are on the crystal's structure and ground state.", "The gap in r²SCAN+rVV10 is typically 20 to 30% too narrow, by our tests."], "caution": "The crystal's structure or ground state is in some doubt; see the notes after the results.", "structure": {"cell": {"a": 3.599, "b": 18.502, "c": 5.874}, "sites": [["Ga", "4a", 0, 0.1181, 0], ["Al", "4a", 0, 0.3294, 0.0599], ["S", "4a", 0, 0.1112, 0.3766], ["S", "4a", 0, 0.2263, 0.7971], ["S", "4a", 0, 0.4322, 0.3275]], "relaxed_in": "r²SCAN+rVV10", "starting_structure": "a calculated one from the Alexandria database"}, "values": {"static_permittivity": 9.51, "electronic_permittivity": 5.57, "ionic_permittivity": 3.94, "refractive_index": 2.36, "principal_refractive_indices": [2.15, 2.413, 2.505], "birefringence": 0.355, "reflectance_below_the_gap": 0.164, "electronic_polarisability_Å3_per_formula_unit": 14.1, "static_permittivity_tensor": [[10.5, 0, 0], [0, 6.3, 0], [0, 0, 11.7]], "electronic_permittivity_tensor": [[5.82, 0, 0], [0, 4.62, 0], [0, 0, 6.27]], "born_charges_e": [{"site": "Ga", "mean": 2.48, "tensor": [[2.76, 0, 0], [0, 1.69, -0.06], [0, -0.21, 3.0]]}, {"site": "Al", "mean": 3.04, "tensor": [[3.5, 0, 0], [0, 2.25, 0.43], [0, 0.03, 3.36]]}, {"site": "S1", "mean": -1.83, "tensor": [[-1.91, 0, 0], [0, -1.02, -0.28], [0, -0.43, -2.56]]}, {"site": "S2", "mean": -2.0, "tensor": [[-1.91, 0, 0], [0, -1.9, -0.18], [0, -0.3, -2.19]]}, {"site": "S3", "mean": -1.69, "tensor": [[-2.43, 0, 0], [0, -1.02, -0.09], [0, -0.19, -1.62]]}], "infrared_active_frequencies_cm-1": [75, 81, 131, 137, 166, 186, 209, 213, 224, 275, 283, 300, 316, 334, 345, 357, 360, 366, 393, 402, 419, 428], "permittivity_that_each_adds": [0.0, 0.0, 0.07, 0.03, 0.0, 0.0, 0.2, 0.01, 0.0, 1.45, 0.1, 0.0, 0.12, 0.0, 1.24, 0.01, 0.05, 0.19, 0.22, 0.0, 0.0, 0.24], "other_optical_frequencies_cm-1": [68, 135, 209, 341, 359], "highest_polar_longitudinal_frequency_cm-1": 468}, "ground_state": {"method": "r²SCAN+rVV10", "program": "dft", "energy_above_hull_meV_per_atom": 5, "magnetic_order": "none"}, "notes_on_the_results": {"notes": ["Light that passes straight through the layers has indices of 2.413 and 2.505, which differ by 0.092.", "For a field straight across the layers the static permittivity is 6.30. Of the 3.94 that the ions add to the mean permittivity, 1.45 comes from the vibration at 275 cm⁻¹ (kinetic energy 53% Al and 43% S) and 1.24 from that at 345 cm⁻¹ (55% Al and 40% S). The lowest vibration that adds 0.1 or more is at 209 cm⁻¹ (93% S), and adds 0.20. The polar vibrations' mean frequency, weighted by what each adds and taken over inverse squares, is 299 cm⁻¹. That leaves out those under 137 cm⁻¹, which together add only 0.07.", "The lowest optical vibration's kinetic energy is 55% Ga, 35% S and 10% Al, and the highest one's 67% S, 22% Al and 10% Ga.", "The remaining notes are on the crystal's structure and ground state.", "The crystal lies 5 meV per atom above another structure of this formula, one built by analogy with a form of GaCrSe₃, in space group Pnma."]}, "run_times": {"this_property": ["r²SCAN+rVV10 finite-difference Γ-point phonons with their ground state (10 atoms, 60 k-points): 41 s on 16 vCPUs (Intel Xeon).", "r²SCAN DFPT permittivity and Born charges with their ground state (10 atoms, 60 k-points, further k-points of its own for the field's response): 15 s on 16 vCPUs (AMD EPYC).", "Together these used 15 vCPU-minutes."]}}